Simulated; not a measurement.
{"material": "ZnO with Zr on 4.17% of the cation sites and compensating vacancies on 4.17% of the cation sites, stress-free", "series": ["ZnO with 2 X on cation sites and 2 cation vacancies, in a cell of 48 formula units, stress-free: the element X changes", "ZnO with n Zr on cation sites and n cation vacancies, in a cell of 48 formula units, stress-free: the number n changes"], "method": "Plane-wave PAW DFT in our DFT code, with static nuclei, in a neutral periodic cell of 48 formula units, Zn44Zr2O48. Structures were searched with the learned potential PET-MAD, which also proposed the steps, and relaxed on r²SCAN+rVV10's forces at the k-point (¼, ¼, ¼). Values in r²SCAN, PBEsol and LDA are each relaxed again in that functional, on its own lattice, and HSE06's are single points on the r²SCAN+rVV10 structures. Energies, gaps and charges are taken on four k-points that include Γ, after a search for lower electronic states, which also tries spin in the main method, and in the others if the gap is narrow. A gap is between the last filled and the first empty level there, a defect's included. The smooth cutoff is centred at 570 eV, or 510 eV in HSE06. The cell's size and c/a are free, and it keeps its hexagonal or cubic shape. The cations are in one fixed quasi-random arrangement. Coordinations are Hoppe's effective ones, with their weighted bond lengths. PET-MAD tried each compensating vacancy or guest anion on each site in turn, separately in each stress-free phase. The layered structure is the wurtzite's own cell, relaxed with each column's mean buckling held at zero, so it needn't be a minimum. Rock salt and zinc blende have a quasi-random arrangement of their own. Two cells' levels are lined up by the mean electrostatic potential at their O atoms. There is no vibrational, surface or interface energy.", "known_errors": ["The checks against measurements give mean differences, for r²SCAN+rVV10 unless another method is named. Our marks were set beforehand. A value's is in brackets, and changes between compositions or stresses have to be within 50% of their size, with 80% going the right way.", "The lattice constant a, against AlScN and GaScN films: 0.8% off on 13 values (mark 1%); the changes are 31% off; 9 of 9 go the right way. This met our marks.", "The ratio c/a, against AlScN, AlBN, GaScN and ZnMgO films: 0.9% off on 20 values (mark 1.5%); the changes are 33% off; 12 of 12 go the right way. This met our marks.", "The HSE06 gap, against AlScN, AlBN, AlYN and ZnMgO films: 12% off on 13 values (mark 10%); the changes are 39% off; 7 of 8 go the right way. This missed our marks.", "The dopant's share past which rock salt is lower than wurtzite, against where it first appears in films: 33% off on 4 values (mark 25%). This missed our marks. It's 49% against 35 to 40% in AlScN, 37% against 58% in ZnMgO, and 19% against 30% in AlCrN.", "Other dopants weren't checked, nor the effects of vacancies or strain.", "VASP's r²SCAN+rVV10 differs by 1% on 7 energies (of 339 meV per formula unit on average).", "In undoped crystals, on 33 energies (of 350 meV per formula unit on average), the differences from the RPA are 3% for r²SCAN+rVV10, 5% for r²SCAN, 9% for PBEsol, 6% for LDA and 4% for HSE06.", "A doped cell's stress-free phases are searched twice, the second time harder. So a lower form may remain.", "Another quasi-random arrangement of the dopants changed 36 energies between phases by 5% on average, and 27 meV per formula unit at most."], "energy_over_the_wurtzite_phase_meV_per_formula_unit": {"layered hexagonal (held flat)": {"r²SCAN+rVV10": 73.6, "r²SCAN": 82.7, "PBEsol": 85.2, "LDA": 86.4, "HSE06": 90.5, "methods_agree_on_the_sign": "yes"}, "rock salt": {"r²SCAN+rVV10": 74.2, "r²SCAN": 125.6, "PBEsol": 142.5, "LDA": 128.8, "HSE06": 177.0, "methods_agree_on_the_sign": "yes"}, "zinc blende": {"r²SCAN+rVV10": 1.4, "r²SCAN": 3.2, "PBEsol": 0.3, "LDA": -2.9, "HSE06": 9.6, "methods_agree_on_the_sign": "no"}}, "lowest_of_these": {"r²SCAN+rVV10": "wurtzite or zinc blende (within 2 meV)", "r²SCAN": "wurtzite", "PBEsol": "wurtzite or zinc blende (within 2 meV)", "LDA": "zinc blende", "HSE06": "wurtzite"}, "changes": {"from": "ZnO, stress-free", "the layered hexagonal (held flat) phase's energy over the wurtzite phase's, in meV per formula unit": {"r²SCAN+rVV10": -34.0, "r²SCAN": -36.1, "PBEsol": -36.5, "LDA": -38.0, "HSE06": -40.7, "methods_agree_on_the_sign": "yes"}, "the rock salt phase's energy over the wurtzite phase's, in meV per formula unit": {"r²SCAN+rVV10": -77.5, "r²SCAN": -80.3, "PBEsol": -81.7, "LDA": -87.9, "HSE06": -86.4, "methods_agree_on_the_sign": "yes"}, "the zinc blende phase's energy over the wurtzite phase's, in meV per formula unit": {"r²SCAN+rVV10": -16.0, "r²SCAN": -14.8, "PBEsol": -13.7, "LDA": -16.1, "HSE06": -13.3, "methods_agree_on_the_sign": "yes"}, "the wurtzite phase's gap, in eV": {"r²SCAN+rVV10": -0.17, "r²SCAN": -0.19, "PBEsol": -0.15, "LDA": -0.16, "HSE06": -0.28, "methods_agree_on_the_sign": "yes"}, "the wurtzite phase's last filled and first empty levels, in eV": {"HSE06": [0.42, 0.15]}}, "phases": {"wurtzite": {"search": "PET-MAD relaxed 171 starts, of which 166 kept this phase, and r²SCAN+rVV10 refined 18.", "r²SCAN+rVV10": {"a_A": 3.247, "c_A": 5.137, "c_over_a": 1.582, "mean_u": 0.3877, "least_and_most_buckling_of_a_column_A": [0.31, 0.64], "volume_per_cation_site_A3": 23.46, "by_element": {"Zn": {"coordination": 4.0, "bond_A": 1.965, "bader_charge_e": 1.29}, "Zr": {"coordination": 4.0, "bond_A": 1.987, "bader_charge_e": 2.55}, "O": {"coordination": 3.8, "bond_A": 1.967, "bader_charge_e": -1.29}}}, "r²SCAN": {"a_A": 3.257, "c_A": 5.162}, "PBEsol": {"a_A": 3.25, "c_A": 5.163}, "LDA": {"a_A": 3.208, "c_A": 5.098}, "gap_eV": {"r²SCAN+rVV10": 1.04, "r²SCAN": 1.07, "PBEsol": 0.57, "LDA": 0.65, "HSE06": 2.29}, "lowest_sites_found": [{"what": "cation vacancy", "bonded_sites": ["O", "O", "O", "O"], "nearest_dopant_A": 3.2, "nearest_vacancy_A": 3.2}, {"what": "cation vacancy", "bonded_sites": ["O", "O", "O", "O"], "nearest_dopant_A": 3.2, "nearest_vacancy_A": 3.2}]}, "layered hexagonal (held flat)": {"r²SCAN+rVV10": {"a_A": 3.425, "c_A": 4.455, "c_over_a": 1.301, "mean_u": 0.5, "least_and_most_buckling_of_a_column_A": [0.0, 0.0], "volume_per_cation_site_A3": 22.63, "by_element": {"Zn": {"coordination": 4.3, "bond_A": 2.018, "bader_charge_e": 1.31}, "Zr": {"coordination": 4.5, "bond_A": 2.017, "bader_charge_e": 2.56}, "O": {"coordination": 4.2, "bond_A": 2.019, "bader_charge_e": -1.31}}}, "r²SCAN": {"a_A": 3.432, "c_A": 4.482}, "PBEsol": {"a_A": 3.423, "c_A": 4.49}, "LDA": {"a_A": 3.383, "c_A": 4.429}, "gap_eV": {"r²SCAN+rVV10": 1.33, "r²SCAN": 1.38, "PBEsol": 0.87, "LDA": 0.96, "HSE06": 2.6}, "last_filled_and_first_empty_levels'_shifts_from_the_wurtzite_phase_eV": {"HSE06": [-0.28, 0.03]}}, "rock salt": {"search": "PET-MAD relaxed 171 starts, of which 171 kept this phase, and r²SCAN+rVV10 refined 17.", "r²SCAN+rVV10": {"a_A": 4.264, "volume_per_cation_site_A3": 19.38, "by_element": {"Zr": {"coordination": 5.6, "bond_A": 2.094, "bader_charge_e": 2.62}, "Zn": {"coordination": 5.9, "bond_A": 2.125, "bader_charge_e": 1.34}, "O": {"coordination": 5.7, "bond_A": 2.124, "bader_charge_e": -1.33}}}, "r²SCAN": {"a_A": 4.277}, "PBEsol": {"a_A": 4.273}, "LDA": {"a_A": 4.222}, "gap_eV": {"r²SCAN+rVV10": 1.66, "r²SCAN": 1.65, "PBEsol": 1.0, "LDA": 1.22, "HSE06": 2.85}, "last_filled_and_first_empty_levels'_shifts_from_the_wurtzite_phase_eV": {"HSE06": [-0.22, 0.33]}, "lowest_sites_found": [{"what": "cation vacancy", "bonded_sites": ["O", "O", "O", "O", "O", "O"], "nearest_dopant_A": 3.0, "nearest_vacancy_A": 3.0}, {"what": "cation vacancy", "bonded_sites": ["O", "O", "O", "O", "O", "O"], "nearest_dopant_A": 3.0, "nearest_vacancy_A": 3.0}]}, "zinc blende": {"search": "PET-MAD relaxed 171 starts, of which 170 kept this phase, and r²SCAN+rVV10 refined 9.", "r²SCAN+rVV10": {"a_A": 4.535, "volume_per_cation_site_A3": 23.32, "by_element": {"Zr": {"coordination": 4.3, "bond_A": 2.026, "bader_charge_e": 2.58}, "Zn": {"coordination": 4.0, "bond_A": 1.963, "bader_charge_e": 1.28}, "O": {"coordination": 3.8, "bond_A": 1.966, "bader_charge_e": -1.28}}}, "r²SCAN": {"a_A": 4.55}, "PBEsol": {"a_A": 4.544}, "LDA": {"a_A": 4.487}, "gap_eV": {"r²SCAN+rVV10": 1.0, "r²SCAN": 1.01, "PBEsol": 0.53, "LDA": 0.62, "HSE06": 2.2}, "last_filled_and_first_empty_levels'_shifts_from_the_wurtzite_phase_eV": {"HSE06": [-0.02, -0.12]}, "lowest_sites_found": [{"what": "cation vacancy", "bonded_sites": ["O", "O", "O", "O"], "nearest_dopant_A": 3.2, "nearest_vacancy_A": 3.2}, {"what": "cation vacancy", "bonded_sites": ["O", "O", "O", "O"], "nearest_dopant_A": 3.2, "nearest_vacancy_A": 3.2}]}}, "r²SCAN+rVV10_structure_of_the_wurtzite_phase": {"cell_A": [[9.742, 0.0, 0.0], [0.0, 11.249, 0.0], [0.0, 0.0, 10.274]], "fractional_positions": {"Zn": "0.0015 0.0035 0.9944; 0.1729 0.2464 0.0043; 0.0045 0.1672 0.2478; 0.1657 0.4108 0.2491; 0.0024 0.0022 0.5051; 0.1695 0.2527 0.4957; 0.0030 0.1689 0.7489; 0.1682 0.4141 0.7515; 0.0018 0.4960 0.0029; 0.1667 0.7522 0.9948; 0.0018 0.6614 0.2547; 0.1489 0.9086 0.2353; 0.0000 0.4987 0.5032; 0.1650 0.7499 0.5067; 0.0019 0.6655 0.7527; 0.1784 0.9236 0.7522; 0.3393 0.0069 0.0302; 0.4961 0.2455 0.0030; 0.4875 0.4058 0.2524; 0.5073 0.2560 0.5003; 0.3351 0.1594 0.7421; 0.4973 0.4153 0.7527; 0.3317 0.4995 0.0037; 0.4913 0.7601 0.9956; 0.3236 0.6659 0.2536; 0.3320 0.5012 0.5012; 0.4969 0.7511 0.5128; 0.3322 0.6660 0.7524; 0.4938 0.9251 0.7460; 0.6624 0.0007 0.0062; 0.8326 0.2456 0.0038; 0.6595 0.1597 0.2474; 0.8349 0.4075 0.2515; 0.6749 0.0021 0.5012; 0.8362 0.2490 0.4983; 0.6681 0.1675 0.7507; 0.8350 0.4148 0.7540; 0.6640 0.4932 0.9977; 0.8396 0.7543 0.9942; 0.8286 0.9281 0.2529; 0.6685 0.4968 0.5104; 0.8376 0.7530 0.5111; 0.6660 0.6675 0.7645; 0.8342 0.9200 0.7522", "Zr": "0.3466 0.0046 0.4132; 0.6617 0.6726 0.2452", "O": "0.9945 0.0010 0.1873; 0.1568 0.2542 0.1882; 0.0034 0.1657 0.4426; 0.1662 0.4203 0.4425; 0.0038 0.9992 0.6953; 0.1693 0.2502 0.6890; 0.0006 0.1689 0.9391; 0.1676 0.4162 0.9421; 0.9947 0.4996 0.1949; 0.1604 0.7439 0.1885; 0.9984 0.6673 0.4460; 0.1643 0.9141 0.4372; 0.0004 0.4998 0.6946; 0.1664 0.7528 0.6967; 0.0004 0.6644 0.9445; 0.1737 0.9206 0.9468; 0.3234 0.9907 0.2192; 0.5133 0.2548 0.1866; 0.3406 0.1748 0.4508; 0.5020 0.4237 0.4438; 0.3336 0.9988 0.6645; 0.5019 0.2514 0.6923; 0.3339 0.1606 0.9365; 0.4969 0.4166 0.9434; 0.3306 0.5010 0.1961; 0.4908 0.7374 0.1867; 0.3334 0.6706 0.4456; 0.5135 0.9119 0.4516; 0.3332 0.5012 0.6923; 0.5020 0.7504 0.7019; 0.3321 0.6659 0.9433; 0.4937 0.9230 0.9397; 0.6671 0.9978 0.1919; 0.8320 0.2460 0.1949; 0.6689 0.1670 0.4431; 0.8322 0.4184 0.4438; 0.6685 0.0003 0.6929; 0.8350 0.2510 0.6903; 0.6669 0.1662 0.9401; 0.8328 0.4154 0.9459; 0.6668 0.5019 0.1966; 0.8366 0.7532 0.1933; 0.6669 0.6681 0.4420; 0.8395 0.9147 0.4447; 0.6672 0.5028 0.7000; 0.8317 0.7490 0.7001; 0.6658 0.6679 0.9609; 0.8331 0.9184 0.9427"}}, "run_times": ["one phase's search with PET-MAD, and its r²SCAN+rVV10 relaxations in our DFT code, 6 runs (94 atoms): 447 to 1,412 s each on 8 vCPUs (AMD EPYC 9755, Intel Xeon).", "one route's r²SCAN+rVV10 relaxations and elastic bands in our DFT code, with starts and steps from PET-MAD (94 atoms): 950 s on 8 vCPUs (AMD EPYC 9755).", "r²SCAN+rVV10 single points in our DFT code, with a search for lower electronic states and Bader charges (94 atoms): 3,153 s on 8 vCPUs (AMD EPYC 9755).", "the phases, bands and saddle relaxed again in r²SCAN, in our DFT code, with steps from PET-MAD (94 atoms): 558 s on 8 vCPUs (AMD EPYC 9755).", "r²SCAN single points in our DFT code, with a search for lower electronic states (94 atoms): 436 s on 8 vCPUs (AMD EPYC 9755).", "the phases, bands and saddle relaxed again in PBEsol, in our DFT code, with steps from PET-MAD (94 atoms): 507 s on 8 vCPUs (AMD EPYC 9755).", "PBEsol single points in our DFT code, with a search for lower electronic states (94 atoms): 393 s on 8 vCPUs (AMD EPYC 9755).", "the phases, bands and saddle relaxed again in LDA, in our DFT code, with steps from PET-MAD (94 atoms): 545 s on 8 vCPUs (AMD EPYC 9755).", "LDA single points in our DFT code, with a search for lower electronic states (94 atoms): 293 s on 8 vCPUs (AMD EPYC 9755).", "HSE06 single points in our DFT code, with a search for lower electronic states (94 atoms): 57 s on one H100."]}